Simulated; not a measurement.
{"formula": "SmNiSi2", "space_group": "Cmcm", "property": "phonon-limited electrical resistivity", "method": {"name": "Harmonic phonons and their coupling to the electrons by linear response in r²SCAN, without spin–orbit coupling, and then the Boltzmann equation, whose result our own script scales to the converged plasma energy", "program": "our DFT code", "known_error": "In our tests it gave 0.35 to 1.6 times the measured resistivities of 37 compounds, and typically 0.85 times, but no crystal in those tests has 4f moments."}, "notes": ["The mesh of phonons stands for a supercell 12 Å wide. The electrons' smearing of 0.4 eV, with which the phonons were calculated, can hide a weak charge-density wave. For the sums over the Fermi surface, the phonons and their coupling were interpolated onto a much denser mesh.", "The resistivity that is given without an axis is the inverse of the conductivity's mean over directions, the mean free path is a mean too, and the plasma energy a root mean square.", "The 4f moments of Sm, which would scatter the carriers too, are left out.", "In our tests on 20 superconductors, λ in r²SCAN was typically 1.5 times the value inferred from experiment.", "The remaining notes are on the crystal's structure and ground state.", "Sm is calculated as trivalent, with its 4f electrons held in the core, so their moment and levels are left out. Its PAW file is pslibrary's, regenerated with an added f projector that was set by agreement with VASP."], "caution": "Some of these results are doubtful; see the notes after them.", "structure": {"cell": {"a": 4.077, "b": 16.348, "c": 4.01}, "sites": [["Sm", "4c", 0, 0.1068, 0.25], ["Ni", "4c", 0, 0.3197, 0.25], ["Si", "4c", 0, 0.4592, 0.25], ["Si", "4c", 0, 0.7501, 0.25]], "relaxed_in": "r²SCAN", "starting_structure": "a calculated one from the Materials Project"}, "values": {"resistivity_300K_microohm_cm": 19, "resistivity_by_axis_300K_microohm_cm": {"a": 17, "b": 31, "c": 15}, "resistivity_rise_300K_percent_per_K": 0.39, "resistivity_77K_microohm_cm": 2.4, "resistivity_of_8nm_wire_along_best_of_three_axes_300K_microohm_cm": 29, "current_weighted_mean_free_path_300K_nm": 7.9, "drude_lifetime_300K_fs": 11, "electronic_thermal_conductivity_by_wiedemann_franz_300K_W_per_m_K": 38, "plasma_energy_eV": 4.7, "plasma_energy_by_axis_eV": {"a": 5.0, "b": 3.8, "c": 5.3}, "root_mean_square_fermi_speed_1e6_m_per_s": 0.61, "states_of_both_spins_at_fermi_level_per_eV_per_atom": 0.38, "electron_phonon_coupling_lambda": 0.39, "transport_electron_phonon_coupling": 0.39, "phonon_energy_below_which_half_of_the_transport_coupling_lies_meV": 20, "phonon_energy_below_which_half_of_the_resistivity_at_77K_lies_meV": 15}, "ground_state": {"method": "r²SCAN", "program": "our DFT code", "energy_above_hull_meV_per_atom": 0, "magnetic_order_without_4f_moments": "none"}, "notes_on_the_results": {"notes": ["In μΩ cm, the resistivity is 1207 times the transport coupling, λ_tr, over the square of the plasma energy in eV, times 0.92 for how fully 300 K excites the phonons, and times 0.99 for the rest: the current favours the states that scatter least, and the bands change within kT of the Fermi level. The rise with temperature and the value at 77 K are by Ziman's formula, which at 77 K lay 10 to 80% above the full Boltzmann equation in our tests.", "The wire is a square one along c, the best of three directions at right angles, whose walls scatter every electron diffusely. Wires in other directions may differ: in our two tests on cubic metals, they gave up to 7% more in NiAl, and about twice as much in ReO₃.", "The mean free path isn't scaled to the converged plasma energy, and its convergence with the mesh for the Fermi surface wasn't checked. With an eighth of the points on the mesh for the Fermi surface, the resistivity comes out 2% lower, and the wire's differs by 1%. The full mesh's density of states is within 3% of the converged one. The phonons' own mesh wasn't refined. The phonons were calculated directly at none of the wavevectors that would double the primitive cell, so an instability there could be missed."]}, "run_times": {"this_property": ["Our DFT code, r²SCAN single point, 2 runs (8 atoms): 9 s (64 k-points) and 29 s (630 k-points) on 4 vCPUs (Intel Xeon).", "Our DFT code, r²SCAN relaxation (8 atoms, 270 k-points, 3 steps): 6 s on 16 vCPUs (AMD EPYC).", "Our DFT code, r²SCAN DFPT electron–phonon coupling with its ground state, Boltzmann resistivity and Eliashberg equations (8 atoms, 405 k-points, 15-point q-mesh, 7,680-point fine k- and q-mesh): 31 min on 60 vCPUs (Intel Xeon).", "Together these used 31 vCPU-hours."]}}